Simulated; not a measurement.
{"formula": "TiSnSe2", "space_group": "P-6m2", "property": "a calculation that gave no result", "of": {"calculation": "magnetocrystalline anisotropy", "settings": {"functional": "r2SCAN", "self-consistent": false}}, "method": {"name": "magnetocrystalline anisotropy, for the crystal as relaxed in r²SCAN", "program": "dft"}, "notes": ["The remaining notes are on the crystal's structure and ground state.", "Without a U, r²SCAN can turn an insulating sulfide or selenide with moments into a metal, as r²SCAN did GaV₄S₈ in our tests, though most such metals had no gap in HSE06 either.", "r²SCAN can give a metal moments that are too large, or that the real one lacks, and can choose the wrong order."], "caution": "The crystal's structure or ground state is in some doubt; see the notes after the results.", "structure": {"cell": {"a": 3.501, "c": 9.012}, "sites": [["Ti", "1a", 0, 0, 0], ["Sn", "1d", "1/3", "2/3", 0.5], ["Se", "2h", "1/3", "2/3", 0.1752]], "relaxed_in": "r²SCAN", "starting_structure": "a calculated one from the Alexandria database"}, "ground_state": {"method": "r²SCAN", "program": "dft", "energy_above_hull_meV_per_atom": 87, "magnetic_order": "ferromagnetic", "kind_of_order_is_decided_in_this_method": false}, "notes_on_the_results": {"notes": ["The anisotropy is not settled, since the spins' response to spin–orbit coupling could not be solved.", "The remaining notes are on the crystal's structure and ground state.", "The magnetic order is undecided, since the lowest states are too close to rank with confidence."]}, "run_times": {"this_calculation": ["r²SCAN single point with force-theorem magnetic anisotropy, stopped by an error (4 atoms, 484 k-points, spin-polarised): 40 s on 16 vCPUs (Intel Xeon)."]}}